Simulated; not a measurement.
{"formula": "ScIrZn", "space_group": "P-62m", "property": "Mössbauer parameters", "of": {"nucleus": "193Ir"}, "method": {"name": "r²SCAN", "program": "dft", "known_error": "These runs use's own PAW data, which differ from the ground state's."}, "notes": ["Spin–orbit coupling is left out, which can move the gradients at and beside Ir. In our tests it moved some heavy elements' by next to nothing, and Bi's in Bi₂Se₃ by over half."], "caution": "Some of these results are doubtful; see the notes after them.", "structure": {"cell": {"a": 7.335, "c": 3.157}, "sites": [["Sc", "3f", 0.3835, 0, 0], ["Ir", "1a", 0, 0, 0], ["Ir", "2d", "1/3", "2/3", 0.5], ["Zn", "3g", 0.7177, 0, 0.5]], "relaxed_in": "r²SCAN", "starting_structure": "a calculated one from the Alexandria database"}, "values": {"sites": {"Ir1": {"isomer_shift_mm_per_s": 0.33, "quadrupole_splitting_mm_per_s": -0.39, "Vzz_1e21_V_per_m2": -2.55, "asymmetry": 0, "Vzz_axis": "along c"}, "Ir2": {"isomer_shift_mm_per_s": 1.4, "quadrupole_splitting_mm_per_s": 1.03, "Vzz_1e21_V_per_m2": 6.71, "asymmetry": 0, "Vzz_axis": "along c"}}, "mean_isomer_shift_mm_per_s": 1.04}, "ground_state": {"method": "r²SCAN", "program": "dft", "energy_above_hull_meV_per_atom": 96, "magnetic_order": "none"}, "notes_on_the_results": {"notes": ["The parameters are for atoms at rest. Velocities are for the γ ray of 73 keV. The splitting has the sign of eQVzz, for the ground level's tabulated quadrupole moment Q of +751 mb (Stone, IAEA, INDC(NDS)-0833, 2021). A site's number counts its element's sites in the structure's order.", "At Ir1, a coarser mesh of k-points changes the quadrupole splitting by 0.04 mm/s.", "By Löwdin's projections in the DFT code, Ir1's d orbitals hold 8.51 electrons, and dxy + dx²−y² − (dxz + dyz)/2 − dz² is +0.16, with z along the axis of Vzz; Ir2's d orbitals hold 8.29 electrons, and dxy + dx²−y² − (dxz + dyz)/2 − dz² is +0.11, with z along the axis of Vzz. These counts move charge from anions to cations, so they compare only between sites with like neighbours, and to about 0.03 electron. A positive imbalance makes Vzz more positive, but uneven p orbitals, which aren't counted, often outweigh it.", "The isomer shift is against Ir metal, from the density at the nucleus by a straight line that is fitted to the measured shifts of 7 sites. So few sites make the known error itself unsure, and five of them are complex ions, which we calculated in salts of our own choice."]}, "run_times": {"this_property": ["r²SCAN single point with electric field gradients (9 atoms, 3,146 k-points): 1.8 min on 4 vCPUs (Intel Xeon).", "r²SCAN single point with electric field gradients on a coarser k-mesh as a check (9 atoms, 1,620 k-points): 2.1 min on 4 vCPUs (Intel Xeon).", "r²SCAN single point (9 atoms, 784 k-points): 38 s on 4 vCPUs (Intel Xeon).", "Together these used 18 vCPU-minutes."]}}